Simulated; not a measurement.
{"formula": "CoMn2V3(PO4)6", "space_group": "P1", "property": "band gap and magnetic moments under pressure", "method": {"name": "r²SCAN+U (U = 2.3 eV on Co, 1.7 eV on Mn and 1 eV on V), from cells of slightly less and more volume with the shape and atoms relaxed, at 0 K", "program": "dft", "known_error": "In our tests of r²SCAN on nine mostly stiff crystals without moments, the gap's dE/d ln V was on average 1.0 eV from the measured one and its dE/dP 7 meV per GPa, though a soft crystal's error per GPa can be many times that, and those tests say nothing of a magnet's slopes."}, "notes": ["The remaining notes are on the crystal's structure and ground state.", "In our tests on oxides, the gap in r²SCAN with a U missed measured ones by 0.5 eV on average, and was about as often too wide as too narrow.", "r²SCAN+U can choose the wrong magnetic order, or give one to a crystal that really has none.", "With a U, an order of the d orbitals can distort a crystal far more than it really does."], "caution": "Some of these results are doubtful; see the notes after them.", "values": {"gap_slope_with_pressure_meV_per_GPa": null, "gap_slope_with_log_volume_eV": null, "least_direct_gap_slope_with_log_volume_eV": null, "log_moment_slope_with_log_volume": 0.14, "hydrostatic_bulk_modulus_GPa": 133}, "structure": {"cell": {"a": 8.488, "b": 8.49, "c": 8.491, "alpha": 60.39, "beta": 60.39, "gamma": 60.33}, "sites": [["Co", "1a", 0, 0, 0], ["Mn", "1a", 0.1425, 0.1373, 0.137], ["Mn", "1a", 0.6416, 0.6391, 0.6402], ["V", "1a", 0.2872, 0.2837, 0.2835], ["V", "1a", 0.4984, 0.4948, 0.4956], ["V", "1a", 0.7894, 0.7867, 0.7862], ["P", "1a", 0.1017, 0.6781, 0.3963], ["P", "1a", 0.1885, 0.5982, 0.893], ["P", "1a", 0.3983, 0.0991, 0.6783], ["P", "1a", 0.6016, 0.8916, 0.1856], ["P", "1a", 0.682, 0.3958, 0.0993], ["P", "1a", 0.8969, 0.1839, 0.5973], ["O", "1a", 0.0216, 0.6379, 0.8357], ["O", "1a", 0.065, 0.1925, 0.4033], ["O", "1a", 0.1022, 0.8675, 0.2348], ["O", "1a", 0.1386, 0.5164, 0.3352], ["O", "1a", 0.1682, 0.7563, 0.9386], ["O", "1a", 0.1976, 0.4039, 0.0617], ["O", "1a", 0.2355, 0.1021, 0.8666], ["O", "1a", 0.2556, 0.6215, 0.4771], ["O", "1a", 0.3381, 0.1357, 0.5158], ["O", "1a", 0.3853, 0.5593, 0.7305], ["O", "1a", 0.4081, 0.0608, 0.1931], ["O", "1a", 0.4803, 0.2519, 0.6213], ["O", "1a", 0.5205, 0.3346, 0.1358], ["O", "1a", 0.5606, 0.902, 0.6982], ["O", "1a", 0.5636, 0.7294, 0.3821], ["O", "1a", 0.6252, 0.4771, 0.2528], ["O", "1a", 0.6421, 0.834, 0.0182], ["O", "1a", 0.7009, 0.5586, 0.9026], ["O", "1a", 0.7336, 0.3801, 0.5611], ["O", "1a", 0.7596, 0.9378, 0.1651], ["O", "1a", 0.8387, 0.0165, 0.638], ["O", "1a", 0.8714, 0.234, 0.1007], ["O", "1a", 0.905, 0.6969, 0.5594], ["O", "1a", 0.9444, 0.1613, 0.7552]], "relaxed_in": "r²SCAN+U (U = 2.3 eV on Co, 1.7 eV on Mn and 1 eV on V)", "starting_structure": "a calculated one from the Materials Project"}, "ground_state": {"method": "r²SCAN+U", "program": "dft", "energy_above_hull_meV_per_atom": 24, "band_gap_eV": 0.59, "magnetic_order": "antiferromagnetic", "kind_of_order_is_decided_in_this_method": false}, "notes_on_the_results": {"notes": ["With 2% less and more volume (steps of 0.02 in ln V), and the shape and atoms relaxed, in the same magnetic order, the pressure changes by +2.70 and −2.60 GPa, which is a bulk modulus of 133 GPa. Each 1% of volume changes a by 0.35%, b by 0.36% and c by 0.34%, and the angles too.", "The r²SCAN+U gap changes by +23 meV when squeezed and by +3 meV when stretched. Those make no single slope. The squeezed side alone gives a dE/d ln V of −1.17 eV and the stretched side 0.15, and neither counts as a result.", "The least direct gap changes by +22 meV when squeezed and by +4 meV when stretched. Those make no single slope. The squeezed side alone gives a dE/d ln V of −1.10 eV and the stretched side 0.21, and neither counts as a result.", "The integral of the spin density's size, which is 0.46 μB per atom, changes by −0.29% when squeezed and by +0.28% when stretched, so d ln m/d ln V is 0.14.", "The remaining notes are on the crystal's structure and ground state.", "The crystal's structure is within 0.1 Å of space group R3.", "The crystal's relaxation began in space group R3 with 36 atoms in the primitive cell, and didn't keep that symmetry.", "The magnetic order is undecided, since the lowest states are too close to rank with confidence."]}, "run_times": {"this_property": ["r²SCAN+U relaxation in a fixed cell, 11 runs (72 atoms, 48 k-points, spin-polarised): from 4.5 min (4 steps) to 14 min (11 steps) on 16 vCPUs (AMD EPYC), summing to 1.7 h.", "r²SCAN+U single point with band energies, 3 runs (72 atoms, 48 k-points, bands at 47 k-points, spin-polarised): 3.9 to 6.2 min each on 16 vCPUs (AMD EPYC), summing to 15 min.", "Together these used 32 vCPU-hours."]}}